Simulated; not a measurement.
{"formula": "C12H16N2O12", "space_group": "P-1", "property": "Bader charges", "method": {"name": "r²SCAN+rVV10, with Bader's analysis of the density", "program": "our DFT code", "known_error": "In our tests on over 100 crystals, our DFT code's and VASP's mean charges of an element differed by 0.01 e in the median, and by about 0.3 e at most, in perchlorates, where our DFT code's match a calculation with all the electrons."}, "notes": ["Sites are numbered by element in the order of the structure's list, and are given only where an element's atoms differ by 0.05 e or more.", "A Bader charge is not an oxidation state: in a salt it's usually smaller, and in an alloy it also counts how the atoms share the space.", "Our own script averages the atoms' charges, and gives any maximum of the density on a bond between two like atoms of a non-metal or metalloid to those atoms.", "The remaining notes are on the crystal's structure and ground state.", "In a crystal of molecules, the gap in r²SCAN+rVV10 was typically 35 to 45% narrower than by G₀W₀ in our tests."], "values": {"mean_charges_e": {"C": 0.93, "H": 0.38, "O": -1.23, "N": -1.31}, "charges_of_unlike_sites_e": {"C1": 1.7, "C2": 0.56, "C3": 1.7, "C4": 0.56, "C5": 0.55, "C6": 0.55, "H1": 0.1, "H2": 0.64, "H3": 0.63, "H4": 0.16, "H5": 0.09, "H6": 0.15, "H7": 0.62, "H8": 0.66, "O1": -1.24, "O2": -1.26, "O3": -1.2, "O4": -1.25, "O5": -1.23, "O6": -1.18}, "mean_basin_volumes_Å3": {"C": 6.7, "H": 3.7, "O": 15.9, "N": 13.7}}, "structure": {"cell": {"a": 4.828, "b": 5.324, "c": 14.305, "alpha": 82.53, "beta": 81.22, "gamma": 87.04}, "sites": [["C", "2i", 0.0686, 0.1248, 0.2145], ["C", "2i", 0.0579, 0.2974, 0.3652], ["C", "2i", 0.2369, 0.3993, 0.4288], ["C", "2i", 0.2581, 0.2113, 0.2785], ["C", "2i", 0.3807, 0.7801, 0.0373], ["C", "2i", 0.4149, 0.121, 0.921], ["H", "2i", 0.0483, 0.8696, 0.5958], ["H", "2i", 0.0653, 0.3599, 0.6884], ["H", "2i", 0.0857, 0.8023, 0.9036], ["H", "2i", 0.2833, 0.6039, 0.0686], ["H", "2i", 0.3819, 0.0448, 0.3042], ["H", "2i", 0.3452, 0.2155, 0.8567], ["H", "2i", 0.4187, 0.5767, 0.7339], ["H", "2i", 0.5103, 0.2849, 0.5119], ["O", "2i", 0.0624, 0.2663, 0.1332], ["O", "2i", 0.075, 0.0614, 0.7587], ["O", "2i", 0.1474, 0.5241, 0.6627], ["O", "2i", 0.2559, 0.6272, 0.4316], ["O", "2i", 0.3731, 0.2184, 0.4749], ["O", "2i", 0.4277, 0.4077, 0.23], ["N", "2i", 0.2977, 0.9022, 0.9583]], "relaxed_in": "r²SCAN+rVV10", "starting_structure": "a measured one from the Crystallography Open Database"}, "ground_state": {"method": "r²SCAN+rVV10", "program": "our DFT code", "energy_above_hull_meV_per_atom": 190, "magnetic_order": "none"}, "notes_on_the_results": {"notes": ["The remaining notes are on the crystal's structure and ground state.", "Its volume ends 7% smaller than in the measured structure from which it began. The calculation leaves out thermal and zero-point expansion."]}, "run_times": {"this_property": ["Our DFT code, r²SCAN+rVV10 single point with Bader charges (42 atoms, 120 k-points): 29 s on 16 vCPUs (AMD EPYC)."]}}